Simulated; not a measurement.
{"formula": "TaW3", "space_group": "P2/m", "property": "electron–phonon coupling and superconductivity", "method": {"name": "Harmonic phonons and their coupling to the electrons by linear response in PBEsol, with spin–orbit coupling, and then the isotropic Eliashberg equations, with an assumed μ* of 0.13, the conventional value (arXiv:cond-mat/9604124), which we take at the phonons' root mean square energy", "program": "dft", "known_error": "In our tests on 11 heavy superconductors it gave 0.4 to 3.4 times the measured transition temperatures, and typically 0.8 times."}, "notes": ["The mesh of phonons stands for a supercell 11 Å wide. The electrons' smearing of 0.4 eV, with which the phonons were calculated, can hide a weak charge-density wave. For the sums over the Fermi surface, the phonons and their coupling were interpolated onto a much denser mesh.", "A transition temperature of zero means that none was found down to 0.1 K.", "It's in PBEsol since we don't run r²SCAN's linear response with spin–orbit coupling."], "caution": "Some of these results are doubtful; see the notes after them.", "structure": {"cell": {"a": 2.774, "b": 4.513, "c": 5.293, "beta": 100.1}, "sites": [["Ta", "1a", 0, 0, 0], ["W", "1g", 0.5, 0, 0.5], ["W", "2n", 0.2549, 0.5, 0.7485]], "relaxed_in": "r²SCAN", "starting_structure": "a calculated one from the Alexandria database"}, "values": {"electron_phonon_coupling_lambda": 0.16, "lambda_by_the_element_that_moves": {"Ta": 0.04, "W": 0.12}, "three_lowest_branches_share_of_lambda_percent": 30, "most_strongly_coupled_share_of_the_zone_that_gives_half_of_lambda_percent": 37, "superconducting_temperature_K": 0.0, "superconducting_temperature_at_other_mu_star_K": {"0.10": 0, "0.16": 0}, "superconducting_temperature_anisotropic_K": 0.0, "sommerfeld_coefficient_with_phonon_enhancement_mJ_per_K2_per_mol_of_formula_units": 3.9, "states_of_both_spins_at_fermi_level_per_eV_per_atom": 0.36, "plasma_energy_eV": 6.2, "root_mean_square_fermi_speed_1e6_m_per_s": 0.82, "coupling_weighted_logarithmic_mean_phonon_energy_meV": 18, "coupling_weighted_root_mean_square_phonon_energy_meV": 20, "lambda_times_mean_square_phonon_energy_meV2": 65, "phonon_energy_below_which_half_of_lambda_lies_meV": 20, "highest_phonon_energy_meV": 28}, "ground_state": {"method": "r²SCAN", "program": "dft", "energy_above_hull_meV_per_atom": 19, "magnetic_order": "none"}, "notes_on_the_results": {"notes": ["The values aren't for the structure given, but for the one to which it relaxes again in PBEsol without spin–orbit coupling, where its volume is 1.5% smaller.", "With an eighth of the points on the mesh for the Fermi surface, λ comes out 2% higher. The full mesh's density of states is within 3% of the converged one. The phonons' own mesh wasn't refined. At q = (0, 0, 0.5), q = (0, 0.5, 0.5), q = (0.5, 0, 0) and q = (0.5, 0.5, 0) in the reciprocal axes of the cell that is given, where a distortion would double the primitive cell, the phonons are merely interpolated, so an instability there could be missed.", "The remaining notes are on the crystal's structure and ground state.", "Another structure of this formula, one from OQMD in space group Immm, lies 14 meV per atom below the crystal."]}, "run_times": {"this_property": ["PBEsol single point (4 atoms, 128 k-points): 3 s on 4 vCPUs (Intel Xeon).", "PBEsol relaxation (4 atoms, 520 k-points, 7 steps): 14 s on 4 vCPUs (Intel Xeon).", "PBEsol relaxation (4 atoms, 3,420 k-points, 6 steps): 14 s on 16 vCPUs (Intel Xeon).", "PBEsol+SOC DFPT electron–phonon coupling with its ground state, Boltzmann resistivity and Eliashberg equations (4 atoms, 432 k-points, 16-point q-mesh, 8,192-point fine k- and q-mesh): 73 min on 60 vCPUs (Intel Xeon).", "Together these used 73 vCPU-hours."]}}